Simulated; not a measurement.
{"formula": "ScMn6In6", "space_group": "Immm", "property": "relaxed structure and formation energy", "method": {"name": "r²SCAN", "program": "dft", "known_error": "On magnetic metals in our tests, it missed measured formation enthalpies by 0.08 eV per atom and volumes by 2% on average. Its competing phases and elements may have used any of our builds. Put on one zero, their energies agreed within 0.13 meV per atom in nine of ten, but about one magnetic run in fifty ended in another state."}, "notes": ["The hull is built from a list of measured and predicted phases of these elements, in the same method. Most of those were relaxed by a learned potential and then loosely by DFT, which in a few left the potential's cell as it was.", "In our tests the cohesive energies of 22 transition metals missed by 0.4 eV per atom on average, and a compound carries its elements' errors in proportion.", "The states at the Fermi level are averaged over about 0.1 eV.", "A label such as Mn1 counts that element's sites, in the structure's order.", "Our list of phases has no other structure of this formula, so none was compared.", "A non-collinear magnetic order, of which none was calculated, may be lower.", "r²SCAN can give a metal moments that are too large, or that the real one lacks, and can choose the wrong order.", "r²SCAN's large moments on Mn made several metals' volumes over 5% too large in our tests."], "values": {"formation_energy_eV_per_atom": -0.127, "energy_above_hull_meV_per_atom": 21, "cohesive_energy_eV_per_atom": 3.03, "band_gap_eV": 0.0, "states_at_fermi_level_per_eV_per_atom": 0.52, "unenhanced_sommerfeld_coefficient_mJ_per_K2_per_mol_of_atoms": 1.23, "density_g_per_cm3": 6.99, "volume_Å3_per_atom": 19.44, "magnetic_order": "antiferromagnetic", "kind_of_order_is_decided_in_this_method": true, "net_moment_μB_per_formula_unit": 0.0, "dimensions_of_bonding": 3, "is_polar": false, "nearest_neighbours_Å": {"Mn–Mn": 2.77, "Mn–In": 2.8, "Sc–In": 3.05}, "neighbours": {"Sc": "8 In (2 at 3.05 and 6 at 3.22 Å)", "Mn1": "4 Mn at 2.77 Å and 6 In (2 at 2.80 and 4 at 2.90 Å)", "Mn2": "4 Mn (2 at 2.77 and 2 at 2.79 Å) and 6 In (2 at 2.85 and 4 at 2.86 Å)", "In1": "6 Mn (4 at 2.86 and 2 at 2.90 Å), 1 Sc at 3.05 Å and 7 In (1 at 3.34, 2 at 3.59 and 4 at 3.61 Å)", "In2": "6 Mn (4 at 2.86 and 2 at 2.90 Å), 7 In (1 at 3.14, 2 at 3.22 and 4 at 3.61 Å) and 1 Sc at 3.22 Å", "In3": "6 Mn (2 at 2.80 and 4 at 2.85 Å), 5 In (3 at 3.22 and 2 at 3.59 Å) and 2 Sc at 3.22 Å"}, "shortest_distances_of_other_pairs_Å": {"Sc–Mn": 3.61}, "lowest_mixture_of_other_formulas": [{"formula": "Mn3In", "space_group": "P6_3/mmc", "share_of_atoms": 0.527, "formation_energy_eV_per_atom": -0.032, "structure_is_by_analogy": true}, {"formula": "ScIn3", "space_group": "Pm-3m", "share_of_atoms": 0.308, "formation_energy_eV_per_atom": -0.396, "structure_is_from": "the Materials Project"}, {"formula": "Mn2In3", "space_group": "P-3m1", "share_of_atoms": 0.165, "formation_energy_eV_per_atom": -0.052, "structure_is_by_analogy": true}], "energy_above_that_mixture_meV_per_atom": 21}, "structure": {"cell": {"a": 5.586, "b": 9.444, "c": 9.582}, "sites": [["Sc", "2a", 0, 0, 0], ["Mn", "4h", 0, 0.2575, 0.5], ["Mn", "8k", 0.25, 0.25, 0.25], ["In", "4g", 0, 0.3234, 0], ["In", "4i", 0, 0, 0.336], ["In", "4j", 0.5, 0, 0.1678]], "relaxed_in": "r²SCAN", "before_relaxation": {"source": "a guess, made by putting other elements into a known structure and scaling its cell", "space_group": "Immm", "cell": {"a": 5.266, "b": 9.194, "c": 9.346}, "sites": [["Sc", "2a", 0, 0, 0], ["Mn", "4h", 0, 0.2621, 0.5], ["Mn", "8k", 0.25, 0.25, 0.25], ["In", "4g", 0, 0.3381, 0], ["In", "4i", 0, 0, 0.3465], ["In", "4j", 0.5, 0, 0.1969]]}}, "notes_on_the_results": {"notes": ["DFT reaches this structure both by itself and after a learned potential has taken the relaxation's first steps. No distortion of lower symmetry was looked for, except any that an order of spins or orbitals brings, so the crystal may be unstable against one.", "The formation energy is relative to hcp Sc (ferromagnetic in r²SCAN, unlike the real metal; the moments lower that metal by about 40 meV per Sc atom), antiferromagnetic δ-Mn (lower in r²SCAN than its usual form) and tetragonal In."]}, "run_times": {"relaxation_and_ground_state": ["The learned potential PET-OMat, first guess at the structure, which DFT may not use (13 atoms): 8 s on 4 vCPUs (Intel Xeon).", "r²SCAN single point, 4 runs (13 atoms, spin-polarised): from 14 s (45 k-points) to 32 s (144 k-points, light settings) on 4 vCPUs, summing to 91 s.", "r²SCAN single point, 17 runs (spin-polarised): from 11 s (13 atoms, 144 k-points, light settings) to 78 s (26 atoms, 180 k-points) on 16 vCPUs, summing to 6.4 min.", "r²SCAN relaxation, 5 runs (spin-polarised): from 12 s (13 atoms, 75 k-points, 5 steps) to 62 s (26 atoms, 72 k-points, 5 steps) on 16 vCPUs (AMD EPYC), summing to 2.5 min.", "r²SCAN single point, 2 runs (13 atoms, spin-polarised): 26 s (45 k-points) and 45 s (144 k-points, light settings) on 4 vCPUs (AMD EPYC).", "r²SCAN single point with band energies (26 atoms, 180 k-points, bands at 111 k-points, spin-polarised): 97 s on 16 vCPUs (AMD EPYC).", "Together these used 3.0 vCPU-hours."]}}